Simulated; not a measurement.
{"formula": "LuMn2O5", "space_group": "Pbam", "property": "electronic permittivity and Born charges", "method": {"name": "HSE06 perturbation theory, with the ions held, on the structure from r²SCAN+U (U = 1.7 eV on Mn), in its magnetic order and averaged over that order's domains", "program": "dft", "known_error": "In our tests of HSE06 on 15 magnetic insulators, beside four in which it gave no value or didn't finish, the electronic permittivity was typically 6% from the measured one, and no crystal's mean error was much over 10%, except in two compounds of Eu, whose values were 20 and 51% too high."}, "notes": ["The indices and the reflectance, at normal incidence, hold well below the gap and above the vibrations, and the polarisability is by Clausius and Mossotti's relation. A single permittivity is a mean over directions, and the single index and the reflectance follow from the mean electronic permittivity. The principal indices are listed lowest first, and the birefringence is their spread.", "Tensors have x along a and y in the plane of a and b, and a Born tensor is that of the atom at its site's listed position, with a row for each direction of the field. An element's sites are numbered in the structure's order.", "The structure's stability wasn't tested in HSE06.", "The remaining notes are on the crystal's structure and ground state.", "In our tests on oxides, the gap in r²SCAN with a U missed measured ones by 0.5 eV on average, and was about as often too wide as too narrow.", "r²SCAN+U can choose the wrong magnetic order, or give one to a crystal that really has none."], "structure": {"cell": {"a": 7.155, "b": 8.408, "c": 5.67}, "sites": [["Lu", "4g", 0.1357, 0.3299, 0], ["Mn", "4e", 0, 0, 0.2535], ["Mn", "4h", 0.0863, 0.652, 0.5], ["O", "4f", 0, 0.5, 0.2682], ["O", "4g", 0.1643, 0.0588, 0], ["O", "4h", 0.1501, 0.071, 0.5], ["O", "8i", 0.1102, 0.7942, 0.2397]], "relaxed_in": "r²SCAN+U (U = 1.7 eV on Mn)", "starting_structure": "a measured one from the Crystallography Open Database"}, "values": {"electronic_permittivity": 5.36, "refractive_index": 2.32, "principal_refractive_indices": [2.129, 2.373, 2.435], "birefringence": 0.307, "reflectance_below_the_gap": 0.158, "electronic_polarisability_Å3_per_formula_unit": 12.1, "electronic_permittivity_tensor": [[4.53, 0, 0], [0, 5.63, 0], [0, 0, 5.93]], "born_charges_e": [{"site": "Lu", "mean": 3.95, "tensor": [[4.15, 0.5, 0], [0.24, 3.77, 0], [0, 0, 3.92]]}, {"site": "Mn1", "mean": 4.15, "tensor": [[2.51, -0.44, 0], [-0.62, 4.11, 0], [0, 0, 5.84]]}, {"site": "Mn2", "mean": 3.28, "tensor": [[2.51, 0.07, 0], [0.33, 4.05, 0], [0, 0, 3.27]]}, {"site": "O1", "mean": -2.33, "tensor": [[-1.59, -0.08, 0], [-0.12, -2.78, 0], [0, 0, -2.61]]}, {"site": "O2", "mean": -2.38, "tensor": [[-1.8, -0.2, 0], [-0.11, -2.02, 0], [0, 0, -3.32]]}, {"site": "O3", "mean": -2.17, "tensor": [[-2.2, -0.64, 0], [-0.7, -1.26, 0], [0, 0, -3.05]]}, {"site": "O4", "mean": -2.25, "tensor": [[-1.79, 0.38, 0.12], [0.39, -2.93, 0.6], [0.28, 0.5, -2.02]]}]}, "ground_state": {"method": "r²SCAN+U", "program": "dft", "energy_above_hull_meV_per_atom": 0, "magnetic_order": "antiferromagnetic"}, "run_times": {"this_property": ["HSE06 single point (64 atoms, 8 k-points, spin-polarised): 40 min on 16 vCPUs (Intel Xeon).", "HSE06 DFPT permittivity and Born charges with their ground state (64 atoms, 8 k-points, further k-points of its own for the field's response, spin-polarised): 32 min on 32 vCPUs (Intel Xeon).", "Together these used 28 vCPU-hours."]}}